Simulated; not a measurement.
{"formula": "Ba2ZrS4", "space_group": "I4/mmm", "property": "an insulator's gap by GW with its levels iterated, and r²SCAN's screening held", "method": {"name": "evGW₀, starting from the crystal as relaxed in r²SCAN+rVV10", "program": "VASP 6.6.1; our DFT code", "as_run": ["evGW₀, by VASP on top of our DFT code's G₀W₀, on the structure that r²SCAN+rVV10 relaxed in our DFT code, without spin–orbit coupling or phonons. The levels in G are iterated, while the orbitals and the screening stay r²SCAN's."], "by_quantity": ["band gap, least direct gap: evGW₀"], "in_general": "The quasiparticle levels are put back into the Green's function until they reproduce themselves, while the orbitals and the screening stay r²SCAN's. That suits s and p semiconductors, and fails where r²SCAN's bands are poor. Spin–orbit coupling and phonons are left out. On nine simple solids it missed measured gaps, with phonons' effect removed, by 0.1 eV on average and 0.4 at worst. Our DFT code calculates the first step and VASP the further cycles. Our own scripts extrapolate the first step in plane waves and k-points, add the cycles' change, and interpolate onto denser bands."}, "notes": ["evGW₀, by VASP on top of our DFT code's G₀W₀, on the structure that r²SCAN+rVV10 relaxed in our DFT code, without spin–orbit coupling or phonons. The levels in G are iterated, while the orbitals and the screening stay r²SCAN's."], "values": {"band_gap_by_evGW₀_in_eV": 1.95, "least_direct_gap_by_evGW₀_in_eV": 2.13}, "structure": {"cell": {"a": 4.959, "c": 15.761}, "sites": [["Ba", "4e", 0, 0, 0.3582], ["Zr", "2a", 0, 0, 0], ["S", "4c", 0, 0.5, 0], ["S", "4e", 0, 0, 0.1636]], "relaxed_in": "r²SCAN+rVV10", "starting_structure": "a calculated one from the Materials Project"}, "notes_on_the_results": {"notes": ["Band gap by evGW₀: 1.95 eV, indirect, from the zone-boundary point k = (0.5, 0.5, 0) to Γ. The least direct gap is 2.13 eV, at Γ. Here k is in the reciprocal axes of the conventional cell.", "Between the two edge states r²SCAN gives a gap of 0.90 eV, one step of GW from it gives 1.77 and evGW₀ gives 1.95.", "One step keeps only the share Z of the correction, 0.74 at the top and 0.77 at the bottom, and iterating the levels restores part of the rest.", "Convergence: the first step is our DFT code's, extrapolated in its k-mesh and basis, with a remainder that is fitted to higher cutoffs in small cells. What the cycles add to it is VASP's, on 16 k-points with the screening cut off at 100 eV. The numerical error is about ±0.09 eV, its largest part from the first step's extrapolations."], "on_the_method": {"caveats": ["The numerical error is about ±0.09 eV, its largest part from the first step's extrapolations."], "uncertainty_of_the_calculation": {"band gap": "0.09 eV"}}}, "run_times": {"this_calculation": ["Our DFT code, G₀W₀@r²SCAN quasiparticle energies with their ground state, 4 runs (7 atoms): from 18 s (16 k-points, 468 bands, 100 eV screening cutoff) to 72 s (16 k-points, 961 bands, 165 eV screening cutoff) on 4 vCPUs (Intel Xeon), summing to 2.4 min.", "Our DFT code, G₀W₀@r²SCAN quasiparticle energies with their ground state, 2 runs (7 atoms): 14 s (75 k-points, 468 bands, 100 eV screening cutoff) and 59 s (16 k-points, 1,873 bands, 260 eV screening cutoff) on 16 vCPUs.", "Our DFT code, r²SCAN+rVV10 single point with band energies (7 atoms, 147 k-points, bands at 13 k-points): 8 s on 4 vCPUs (Intel Xeon)."]}}